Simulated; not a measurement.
{"formula": "YInO3", "space_group": "Pnma", "property": "Seebeck coefficient against doping and temperature", "of": {"carriers": "holes"}, "method": {"name": "Boltzmann equation at a constant relaxation time, on r²SCAN's bands with spin–orbit coupling", "program": "The DFT code and BoltzTraP2 26.3.1", "known_error": "In our only tests with gaps over 1 eV in r²SCAN, on three oxides and TiCoSb, whose gaps reach 2.2 eV, it fell short of all 14 measured coefficients, typically by a third. Our checks add no k-points between the lines that a note describes, so a value can occasionally be off by several times what they show, above all where many bands cross near an edge, as in a supercell."}, "notes": ["Each mass is that of one parabolic band with as many holes and the same conductivity or Seebeck coefficient.", "The values without an axis are for grains of all orientations side by side.", "While one sign of carrier conducts, the coefficient depends on how the relaxation time changes with energy, and not on its length. The second set of values has scattering in proportion to the density of states, which in doped crystals missed measurements by more, nearly always falling short, and sometimes had the wrong sign.", "Doping only moves the Fermi level in the static crystal's bands, which is crude at 10²¹ per cm³. Phonon drag and polarons are left out, and whether the crystal can be so doped or so heated isn't calculated.", "The remaining notes are on the crystal's structure and ground state.", "The gap in r²SCAN is typically 20 to 30% too narrow, by our tests."], "caution": "The crystal's structure or ground state is in some doubt; see the notes after the results.", "structure": {"cell": {"a": 5.808, "b": 8.118, "c": 5.484}, "sites": [["Y", "4c", 0.0649, 0.25, 0.477], ["In", "4a", 0, 0, 0], ["O", "4c", 0.4309, 0.25, 0.6431], ["O", "8d", 0.1914, 0.5745, 0.6873]], "relaxed_in": "r²SCAN", "starting_structure": "a calculated one from the Materials Cloud three-dimensional crystals database, as copied in the data set Massive Atomic Diversity"}, "values": {"net_doping_per_cm3": [1e+18, 1e+19, 1e+20, 1e+21], "seebeck_coefficient_microvolt_per_K": {"300 K": [544, 348, 168, 85], "600 K": [677, 479, 290, 146], "900 K": [763, 565, 370, 194]}, "seebeck_coefficient_with_scattering_by_density_of_states_microvolt_per_K": {"300 K": [485, 289, 110, -19], "600 K": [581, 384, 191, 29], "900 K": [655, 457, 261, 81]}, "seebeck_coefficient_by_axis_microvolt_per_K": {"a": {"300 K": [543, 346, 164, 54], "600 K": [653, 455, 263, 108], "900 K": [729, 531, 336, 159]}, "b": {"300 K": [547, 351, 179, 164], "600 K": [752, 555, 368, 216], "900 K": [829, 631, 434, 246]}, "c": {"300 K": [546, 350, 169, 69], "600 K": [666, 469, 278, 128], "900 K": [747, 549, 353, 177]}}, "conductivity_over_relaxation_time_1e18_per_ohm_m_s": {"300 K": [0.021, 0.21, 2.0, 14], "600 K": [0.016, 0.16, 1.5, 11], "900 K": [0.01, 0.1, 1.0, 8.5]}, "conductivity_over_relaxation_time_by_axis_1e18_per_ohm_m_s": {"a": {"300 K": [0.037, 0.37, 3.5, 21], "600 K": [0.025, 0.25, 2.4, 15], "900 K": [0.015, 0.15, 1.4, 11]}, "b": {"300 K": [0.0095, 0.094, 0.88, 10], "600 K": [0.0097, 0.097, 0.97, 11], "900 K": [0.0092, 0.092, 0.92, 9.1]}, "c": {"300 K": [0.016, 0.16, 1.6, 11], "600 K": [0.012, 0.12, 1.1, 8.1], "900 K": [0.0075, 0.075, 0.73, 5.8]}}, "fermi_level_below_the_valence_band_top_eV": {"300 K": [-0.1, -0.04, 0.04, 0.17], "600 K": [-0.27, -0.15, -0.02, 0.13], "900 K": [-0.49, -0.31, -0.13, 0.07]}, "conductivity_mass_in_electron_masses": {"300 K": [1.4, 1.4, 1.4, 2.0], "600 K": [1.8, 1.8, 1.9, 2.5], "900 K": [2.7, 2.7, 2.8, 3.3]}, "seebeck_mass_in_electron_masses": {"300 K": [1.5, 1.5, 1.6, 3.0], "600 K": [2.1, 2.1, 2.2, 2.9], "900 K": [2.7, 2.7, 2.7, 3.0]}, "highest_power_factor_over_relaxation_time_1e10_W_per_m_K2_s": {"300 K": 10, "600 K": 24, "900 K": 32}, "doping_at_that_power_factor_per_cm3": {"300 K": 1e+21, "600 K": 1e+21, "900 K": 1e+21}, "seebeck_coefficient_at_that_power_factor_microvolt_per_K": {"300 K": 85, "600 K": 146, "900 K": 194}, "with_a_coefficient_of_at_least_100_microvolt_per_K": {"highest_power_factor_over_relaxation_time_1e10_W_per_m_K2_s": {"300 K": 6.4}, "doping_at_that_power_factor_per_cm3": {"300 K": 4e+20}, "seebeck_coefficient_at_that_power_factor_microvolt_per_K": {"300 K": 100}}, "gap_of_these_bands_eV": 3.43}, "ground_state": {"method": "r²SCAN", "program": "dft", "energy_above_hull_meV_per_atom": 44, "magnetic_order": "none"}, "notes_on_the_results": {"notes": ["The bands have a gap of 3.43 eV, against a gap of 3.43 eV without spin–orbit coupling.", "Within 0.3 eV of their top, the valence bands have maxima at Γ (one valley) and at the zone-boundary point k = (0.5, 0, 0.5) (one valley, shared by 2 bands, 0.19 eV lower). Here k is in the reciprocal axes of the conventional cell. Valleys with a barrier of under 15 meV between them count as one. Where two bands cross, the interpolation can make the crossing look like a valley.", "The sums count the calculated bands' states within 1.2 eV of the band edges, with BoltzTraP2's limit on the Fermi function's argument (fd._FD_XMAX) set to 60. For the second set, our script finds the mean squared velocity at each energy in bins of 0.005 meV, on up to eight randomly shifted k-meshes.", "BoltzTraP2 interpolated the bands from 344 k-points that symmetry leaves distinct, and misses further points near the edges by about 1 meV. The crystal's lattice planes lie up to 8.1 Å apart, so each k-point near a band edge was put on a line of 12 across the zone, at right angles to those planes. As a check, the sums were repeated with lines of half as many, and with a Fourier series that is smoother from one line to the next, each time with other random shifts. That changes the given tables of Seebeck coefficients and conductivities by 2% or less, with a coefficient's size taken as at least 86 μV/K and at most 500.", "The highest power factor is sought among the dopings of 10¹⁷ to 10²¹ per cm³ that give the coefficient the carriers' own sign, and leave the Fermi level within 0.5 eV of the gap. At 300, 600 and 900 K it is still rising at one of those limits. At 300 K its coefficient is under 100 μV/K in size, so the carriers' own conduction of heat would leave a poor thermoelectric.", "The remaining notes are on the crystal's structure and ground state.", "Another structure of this formula, a measured one (COD 4031663) in space group P6_3cm, lies 40 meV per atom below the crystal."]}, "run_times": {"this_property": ["r²SCAN+SOC single point with band energies, 5 runs (20 atoms, 36 k-points): from 16 s (bands at 36 k-points) to 1.7 min (bands at 123 k-points) on 16 vCPUs, summing to 4.2 min.", "BoltzTraP2, band interpolation and Boltzmann transport, 3 runs (20 atoms, 16 bands): from 21 s to 26 s (both of those: 344 irreducible k-points) on 4 vCPUs (Intel Xeon), summing to 69 s.", "BoltzTraP2, band interpolation and search for valleys (20 atoms, 16 bands, 103 irreducible k-points): 3 s on 4 vCPUs (AMD EPYC).", "Together these used 72 vCPU-minutes."]}}